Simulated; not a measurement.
{"property": "migration barrier of a dopant or an impurity", "host": "SiC", "host_structure": "3C", "guest": "Ge", "defect": "interstitial Ge", "charge": 0, "unpaired_electrons": 0, "choice_of_charge": "A rough first look in r²SCAN tried the charges +4, +2 and 0. This one was taken as the lowest of those over part of the gap. It needn't be the stable one at a given Fermi level.", "definition": "The highest point of the lowest path that was found on which the guest can travel without end in at least one direction, counted from the defect's lowest form (a form is a relaxed local minimum), at a fixed charge and spin. As for diffusion in equilibrium, the path needn't pass through that form, though a guest that starts there has to get out of it first. The guest may take a host atom's site while that atom stays beside it (within 3.3 Å for the lowest form, unless the path has a lower one, and about 4.7 Å on the way, or 0.3 Å more in the larger cell). It leaves out the energy to form the defect, and any trapping at others.", "method": "Plane-wave PAW DFT in our DFT code, on the host's r²SCAN lattice, with the supercell fixed and all atoms free. Forms were relaxed from many starts and joined by climbing-image elastic bands, in r²SCAN at 420 eV, in 128 sites with one mean-value k-point. The search then went on from its low forms and hops in 250 sites with one mean-value k-point. In all it took 198 relaxations and 176 bands in r²SCAN. r²SCAN's barrier is from single points on the deciding structures, at 520 eV with 2×2×2 k-points. HSE06's adds to each of those the change from r²SCAN to HSE06 in the 128-site cell, where both relaxed the forms and the bands. HSE06 had no search of its own. The barrier has no spin polarisation. Single points at 420 eV, with the searches' k-points, then tested the lowest form and the highest saddle against r²SCAN's triplet and, if that lay under 2.5 eV above, against a start with opposite spins. Warnings about magnetism can come from those. There is no zero-point, thermal, spin–orbit or added dispersion term.", "known_errors": "Against measured barriers of interstitials, r²SCAN missed 13 in covalent semiconductors, mostly silicon, by 0.11 eV on average (at worst 0.75 too low); 5 of H, Li and He in TiO₂, SnO₂ and In₂O₃ by 0.42 eV on average (at worst 1.15 too low); and 10 loosely measured ones, most in nitrides, by 0.43 eV on average (at worst 1.15 too low). HSE06 did about as well. None was of a halogen or in HfO₂, ZrO₂ or Al₂O₃, and a measured barrier can include trapping or be along a harder direction. The search can miss a lower form or path. A second one, with other random starts and twice the effort, moved 3 of 97 barriers by over 0.1 eV. VASP, on the same structures, came within 0.02 eV of 18 r²SCAN barriers of closed-shell defects in hosts with a gap, on average, and 0.11 at worst.", "migration_barrier_eV": {"r2SCAN": 1.79, "HSE06": 1.92}, "r2SCAN_barrier_is_for_travel": "in all three dimensions", "directions": {"about": "These are r²SCAN's as relaxed, and those by extent count from form A. Directions and planes are in the conventional cell, and stand for their equivalents, which together may span more dimensions than one path does. All but the lowest had a lighter search, and so are upper bounds.", "r2SCAN_barriers_by_extent_of_travel_eV": {"in all three dimensions": 1.8}, "if_it_never_rests_on_a_host_site": {"r2SCAN_barrier_eV": 1.57, "from_a_form_whose_r2SCAN_energy_is_eV": 0.22, "which_is": "Ge between the sites. Nearest to the guest are 1 C at 1.84 Å, 2 C at 2.09 Å and 2 Si at 2.14 to 2.29 Å."}}, "path": {"about": "Structures and energies here are r²SCAN's as relaxed, before the final single points, and energies count from form A. A letter stands for all of a form's copies by symmetry, and a hop may be taken either way. Up to five of the lowest forms are listed, with those on the path. Other atoms than those named may lie well off their sites. A hop's end can differ from its form's energy, since with few k-points the copies do, and since nearly alike structures count as one form.", "forms": {"A": {"r2SCAN_energy_eV": 0.0, "is": "Ge on a site of C, with a displaced C atom 2.0 Å from it. Nearest to the guest are 1 C at 2.05 Å and 4 Si at 2.17 to 2.27 Å."}, "B": {"r2SCAN_energy_eV": 0.15, "is": "Ge on a site of Si, with a displaced Si atom 3.1 Å from it. Nearest to the guest are 4 C at 1.93 to 1.96 Å."}, "C": {"r2SCAN_energy_eV": 0.16, "is": "Ge on a site of C, with a displaced C atom 2.0 Å from it. Nearest to the guest are 1 C at 2.04 Å and 4 Si at 2.18 to 2.31 Å."}, "D": {"r2SCAN_energy_eV": 0.22, "is": "Ge between the sites. Nearest to the guest are 1 C at 1.84 Å, 2 C at 2.09 Å and 2 Si at 2.14 to 2.29 Å."}, "E": {"r2SCAN_energy_eV": 0.3, "is": "Ge on a site of Si, with a displaced Si atom 3.6 Å from it. Nearest to the guest are 4 C at 1.95 to 2.04 Å."}, "F": {"r2SCAN_energy_eV": 0.52, "is": "Ge on a site of Si, with a displaced Si atom 3.8 Å from it. Nearest to the guest are 4 C at 1.93 to 1.96 Å."}, "G": {"r2SCAN_energy_eV": 0.56, "is": "Ge on a site of Si, with a displaced Si atom 2.4 Å from it. Nearest to the guest are 4 C at 1.88 to 2.09 Å."}, "H": {"r2SCAN_energy_eV": 0.75, "is": "Ge 0.7 Å from a site of Si, with a displaced Si atom 2.5 Å from it. Nearest to the guest are 3 C at 1.89 to 2.04 Å."}, "I": {"r2SCAN_energy_eV": 0.8, "is": "Ge on a site of Si, with a displaced Si atom 3.7 Å from it. Nearest to the guest are 4 C at 1.93 to 1.96 Å."}}, "hops": [{"hop": 1, "between": ["I", "B"], "largest_moves": "Si by 1.5 Å", "r2SCAN_energies_along_it_eV": [0.8, 1.07, 0.89, 0.4, 0.09]}, {"hop": 2, "between": ["I", "F"], "largest_moves": "Si by 0.5 Å", "r2SCAN_energies_along_it_eV": [0.8, 0.8, 0.63, 0.53, 0.53]}, {"hop": 3, "between": ["E", "F"], "largest_moves": "Si by 1.7 Å and Si by 1.0 Å", "r2SCAN_energies_along_it_eV": [0.3, 0.77, 1.04, 0.77, 0.52]}, {"hop": 4, "between": ["G", "E"], "largest_moves": "Si by 1.7 Å and Si by 1.0 Å", "r2SCAN_energies_along_it_eV": [0.58, 0.9, 1.07, 1.25, 0.95, 0.38]}, {"hop": 5, "between": ["G", "H"], "largest_moves": "Ge by 0.5 Å", "r2SCAN_energies_along_it_eV": [0.56, 0.59, 0.65, 0.68, 0.68]}, {"hop": 6, "between": ["H", "D"], "largest_moves": "Si by 1.5 Å and Ge by 0.5 Å", "r2SCAN_energies_along_it_eV": [0.73, 0.98, 0.8, 0.4, 0.15]}, {"hop": 7, "between": ["D", "D"], "largest_moves": "Ge by 1.2 Å, Si by 1.1 Å and Si by 1.1 Å", "r2SCAN_energies_along_it_eV": [0.23, 0.69, 1.37, 1.8, 1.26, 0.57, 0.22], "is_the_highest": true}], "a_sequence_of_hops_that_repeats": [1, 2, 3, 4, 5, 6, 7, 6, 5, 4, 3, 2, 1], "at_the_highest_saddle": "Nearest to the guest are 3 C at 1.88 to 2.19 Å and 3 Si at 2.22 to 2.31 Å.", "r2SCAN_top_of_the_lowest_path_found_that_passes_through_A_as_relaxed_eV": 1.93}, "r2SCAN_as_relaxed_by_sites_in_the_supercell_eV": {"128": 1.65, "250": 1.8, "128, for the larger cell's form and saddle": 1.79}, "structures": {"about": "The cells are the host's r²SCAN ones. The atoms are those within 4.5 Å of the guest, in Å from it, as r²SCAN relaxed them. The saddle needn't lie beside the lowest form.", "space_group": "F-43m (216)", "conventional_cell_ang": [[4.356, 0.0, 0.0], [0.0, 4.356, 0.0], [0.0, 0.0, 4.356]], "supercell_ang": [[0.0, 10.891, 10.891], [10.891, 0.0, 10.891], [10.891, 10.891, 0.0]], "lowest_form": ["Ge 0.00 0.00 0.00", "C 0.30 1.75 -1.03", "Si -1.20 -1.35 -1.19", "Si -1.22 1.18 1.36", "Si 1.33 -1.26 1.30", "Si 1.83 1.00 -0.89", "C -2.22 -0.10 -2.14", "C -2.24 2.15 0.13", "C 0.06 2.14 2.32", "C -2.17 -2.30 0.09", "C 0.06 -2.33 -2.14", "C -0.24 2.21 -2.30", "C -2.19 -0.08 2.34", "C 2.40 -0.17 -2.13", "C 0.07 -2.26 2.29", "C 2.30 -2.31 0.10", "C 2.31 -0.08 2.35", "C 2.53 2.16 0.29", "Si -1.07 3.19 -0.95", "Si -3.24 1.01 -0.99", "Si 1.15 3.17 1.16", "Si 1.15 -1.18 -3.16", "Si -1.15 0.99 -3.26", "Si -3.23 -1.17 1.19", "Si 1.15 -3.36 -0.99", "Si -1.03 -3.34 1.18", "Si 1.15 1.01 3.38", "Si -1.03 -1.16 3.37", "Si 3.42 -1.24 -0.97", "Si 3.47 1.00 1.31", "C 0.04 -0.10 -4.24", "C 0.05 4.30 0.11", "C -4.32 -0.09 0.10", "C 0.06 -4.44 0.10", "C 4.45 -0.11 0.13", "C 0.06 -0.08 4.46"], "highest_saddle": ["Ge 0.00 0.00 0.00", "C 0.54 -1.80 0.13", "C 0.11 0.70 -1.87", "C -2.04 0.75 0.28", "Si 1.96 -0.85 -0.62", "Si -1.20 -0.09 1.88", "Si -0.93 1.94 -0.82", "Si 1.34 1.69 1.39", "C 2.58 0.61 0.37", "C 0.30 0.71 2.65", "C 0.25 2.86 0.33", "Si -0.77 -2.71 -0.83", "C -1.89 -1.55 -1.84", "Si -0.85 -0.45 -2.96", "Si -3.03 -0.45 -0.78", "Si 1.44 -2.69 1.45", "C -1.95 -1.58 2.57", "Si 1.36 1.71 -2.90", "C 2.63 -1.67 -2.00", "Si -3.04 1.78 1.46", "C 2.47 -1.54 2.53", "Si 1.38 -0.46 3.63", "Si 3.62 -0.48 1.47", "C -1.98 2.91 -1.91", "Si 3.59 1.72 -0.76", "C 2.46 2.80 -1.82", "Si -0.83 1.78 3.67", "C -1.87 -3.71 0.32", "Si -2.98 -2.64 1.41", "Si 1.37 3.92 -0.75", "C 0.31 -3.77 -1.90", "Si 1.39 -2.68 -2.99", "C -1.91 2.85 2.53", "Si -0.82 3.94 1.44", "C 0.28 -1.54 -4.01", "C -4.08 -1.54 0.33", "C 2.45 2.80 2.49"]}, "warnings_in_any_run_including_those_set_aside": {"cutoff_below_recommended": "The cutoff of 420 eV is below the recommended 500 eV.", "neb_end_point": "The last end point has a residual force of 0.137 eV/Å, so the barrier from this end point is underestimated.", "lost_moment": "An atom or the cell lost its initial magnetic moment.", "barrier_in_doubt": "The path is highest at an end point, so it has no barrier, to the accuracy of force_tolerance.", "gap_may_close": "The band gap may be spurious or overestimated because this calculation uses exact exchange with too few k-points."}, "run_times": ["a first look at one charge, with several r²SCAN relaxations side by side, in our DFT code (129 atoms): 185 s on 16 vCPUs (AMD EPYC).", "a stretch of the search, which is many r²SCAN relaxations and elastic bands, in our DFT code, 5 runs (129 to 251 atoms): 3,466 to 6,852 s each on 16 vCPUs (AMD EPYC).", "r²SCAN single point, in our DFT code, 2 runs (129 atoms): 21 to 24 s each on 16 vCPUs (AMD EPYC).", "r²SCAN single point, at the higher cutoff and on the finer mesh, in our DFT code, 5 runs (251 atoms): 90 to 121 s each on 16 vCPUs (AMD EPYC).", "relaxations in r²SCAN and then in HSE06, in our DFT code, 2 runs (129 atoms): 84 to 93 s each on 16 vCPUs (AMD EPYC, Intel Xeon).", "elastic bands in r²SCAN and then in HSE06, with their ends' relaxations, in our DFT code, 3 runs (129 atoms): 412 to 844 s each on 16 vCPUs (AMD EPYC).", "HSE06 single point, in our DFT code (129 atoms): 63 s on 16 vCPUs (AMD EPYC).", "r²SCAN single points that test a closed shell against spin-polarised states, in our DFT code (251 atoms): 322 s on 16 vCPUs (AMD EPYC).", "r²SCAN and HSE06 single points that test a closed shell against spin-polarised states, in our DFT code, 2 runs (129 atoms): 346 to 361 s each on 16 vCPUs (AMD EPYC)."]}